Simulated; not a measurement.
{"formula": "TaFeP", "space_group": "Pnma", "property": "Mössbauer parameters", "of": {"nucleus": "57Fe"}, "method": {"name": "r²SCAN", "program": "dft", "known_error": "In our tests its isomer shifts missed 37 measured ones by 0.07 mm/s on average, and its splittings were typically a quarter off, but far more in FeSi, FeP and FeSe and where d orbitals are nearly degenerate."}, "notes": ["The parameters are for atoms at rest. The splitting has the sign of eQVzz, for the excited nucleus's tabulated quadrupole moment Q of +160 mb (Stone, IAEA, INDC(NDS)-0833, 2021).", "The isomer shift is against α-iron, at room temperature, from the density at the nucleus by a straight line that is fitted to measured shifts.", "Spin–orbit coupling is left out, which can move the gradients at and beside Ta. In our tests it moved some heavy elements' by next to nothing, and Bi's in Bi₂Se₃ by over half.", "Where the asymmetry is near 1, the signs and Vzz's axis say little."], "structure": {"cell": {"a": 6.08, "b": 3.568, "c": 6.877}, "sites": [["Ta", "4c", 0.0207, 0.25, 0.177], ["Fe", "4c", 0.141, 0.25, 0.5635], ["P", "4c", 0.278, 0.25, 0.8817]], "relaxed_in": "r²SCAN", "starting_structure": "a calculated one from the Materials Project"}, "values": {"sites": {"Fe": {"isomer_shift_mm_per_s": 0.22, "quadrupole_splitting_mm_per_s": 0.37, "Vzz_1e21_V_per_m2": 2.01, "asymmetry": 0.81, "Vzz_axis": "at 70° to its shortest bond (to P)"}}}, "ground_state": {"method": "r²SCAN", "program": "dft", "energy_above_hull_meV_per_atom": 0, "magnetic_order": "none"}, "notes_on_the_results": {"notes": ["By Löwdin's projections, Fe's d orbitals hold 7.13 electrons, and dxy + dx²−y² − (dxz + dyz)/2 − dz² is +0.07, with z along the axis of Vzz. These counts move charge from anions to cations, so they compare only between sites with like neighbours, and to about 0.03 electron. A positive imbalance makes Vzz more positive, but uneven p orbitals, which aren't counted, often outweigh it."]}, "run_times": {"this_property": ["r²SCAN single point with electric field gradients (12 atoms, 1,232 k-points): 11 s on 16 vCPUs (AMD EPYC).", "r²SCAN single point with electric field gradients (12 atoms, 588 k-points): 11 s on 4 vCPUs (AMD EPYC).", "r²SCAN single point (12 atoms, 588 k-points): 22 s on 4 vCPUs (AMD EPYC).", "Together these used 5.1 vCPU-minutes."]}}